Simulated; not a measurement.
{"formula": "Ce4N2Te3", "space_group": "C2/m", "property": "band gap", "method": {"name": "HSE06, without phonons or spin–orbit coupling", "program": "dft", "known_error": "We have no test on such magnets, and in our tests on 44 magnetic insulators of 3d metals HSE06 missed the measured gap by 0.7 eV on average."}, "notes": ["Whether the gap is direct is judged in the zone of the magnetic cell, which is twice as large as the crystal's primitive cell and folds its bands.", "Spin–orbit coupling, which is left out, may narrow this gap.", "In our tests on 257 tellurides, it took 0.2 eV off the gap in the median, and up to 0.6.", "HSE06 with spin–orbit coupling isn't set up here for magnets.", "The remaining notes are on the crystal's structure and ground state.", "r²SCAN leaves the 4f electron of trivalent Ce at the Fermi level, which can make an insulator a metal. A partly filled 4f shell has several states in r²SCAN, and a calculation can end in one that is up to 0.1 eV per atom above the lowest.", "r²SCAN+rVV10 can give a metal moments that are too large, or that the real one lacks, and can choose the wrong order."], "caution": "The crystal's structure or ground state is in some doubt; see the notes after the results.", "values": {"band_gap_eV": 1.03, "gap_type": "indirect", "least_direct_gap_eV": 1.07, "band_gap_with_spin_orbit_eV": null}, "structure": {"cell": {"a": 14.202, "b": 4.21, "c": 9.509, "beta": 120.79}, "sites": [["Ce", "4i", 0.1272, 0, 0.4184], ["Ce", "4i", 0.3114, 0, 0.868], ["N", "4i", 0.3064, 0, 0.6344], ["Te", "2a", 0, 0, 0], ["Te", "4i", 0.3855, 0, 0.279]], "relaxed_in": "r²SCAN+rVV10", "starting_structure": "a calculated one from the Alexandria database"}, "ground_state": {"method": "r²SCAN+rVV10", "program": "dft", "energy_above_hull_meV_per_atom": 21, "band_gap_eV": 0.0, "band_gap_with_spin_orbit_eV": 0.0, "magnetic_order": "antiferromagnetic"}, "notes_on_the_results": {"notes": ["The structure was relaxed as a metal's, since r²SCAN+rVV10 leaves it no gap.", "The remaining notes are on the crystal's structure and ground state.", "The crystal lies 21 meV per atom above another structure of this formula, one from the Materials Project in space group Pnma."]}, "run_times": {"this_property": ["HSE06 single point with band energies (18 atoms, 40 k-points, bands at 6 k-points, spin-polarised): 46 min on 32 vCPUs (Intel Xeon)."]}}